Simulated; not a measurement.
{"formula": "NaCdAs", "space_group": "Pnma", "property": "orbital make-up of the electronic states", "method": {"name": "r²SCAN, with Löwdin's projections of the states", "program": "our DFT code", "known_error": "In our tests on 61 crystals, our DFT code and VASP agreed within 0.05 eV on a centre and 1 point on a share nine times in ten, but another choice of orbitals often changes a share by 10 to 60% of itself, and typically moves a centre by 0.1 eV, or by 0.3 for an early metal's d and 0.7 for a metal's p."}, "notes": ["Our DFT code projects the states on free atoms' orbitals, made orthogonal by Löwdin's method, and our own script averages over energy, so counts and shares are approximate.", "A shell's centre is the mean energy of the middle 80% of its filled states, over all its element's atoms, and its marks are the means around their 10% and 90% points. Its count includes its share of the bonds, so a formally empty shell has one too.", "In our tests against measurement (in arXiv:1505.05245 and arXiv:2007.11150), r²SCAN put the d states of Zn and Cd 1.6 to 3.2 eV too high.", "Energies are from the valence-band top, and states are counted down to −17 eV. A shell may have gaps between its marks, so its centre is a mean and needn't be a level. Weight in a distant band can pull a mark far out, and the centre too.", "The shares of the highest filled and the lowest empty state are means over any states that are degenerate with them. Those within 0.3 eV can differ, since a flatter band nearby can outweigh that state."], "caution": "Some of these results are doubtful; see the notes after them.", "values": {"filled_shells": {"Cd 4d": {"electrons_per_atom": 10.0, "centre_eV": -8.92, "lower_mark_eV": -9.3, "upper_mark_eV": -8.5}, "As 4s": {"electrons_per_atom": 1.8, "centre_eV": -10.52, "lower_mark_eV": -11.2, "upper_mark_eV": -6.4}, "As 4p": {"electrons_per_atom": 4.7, "centre_eV": -2.19, "lower_mark_eV": -4.7, "upper_mark_eV": -0.7}}, "shares_within_0.3_eV_of_the_valence_band_top_percent": {"As 4p": 93, "Cd 4d": 3, "the rest": 3}, "shares_within_0.3_eV_of_the_conduction_band_bottom_percent": {"As 4s": 35, "As 4p": 17, "the rest": 48}, "shares_of_the_highest_filled_state_percent": {"As 4p": 95, "Cd 4d": 4, "the rest": 2}, "shares_of_the_lowest_empty_state_percent": {"As 4s": 41, "As 4p": 5, "the rest": 55}}, "structure": {"cell": {"a": 7.549, "b": 4.461, "c": 8.071}, "sites": [["Na", "4c", 0.018, 0.25, 0.1741], ["Cd", "4c", 0.1507, 0.25, 0.5749], ["As", "4c", 0.2782, 0.25, 0.8912]], "relaxed_in": "r²SCAN", "starting_structure": "a measured one from the Crystallography Open Database"}, "ground_state": {"method": "r²SCAN", "program": "our DFT code", "energy_above_hull_meV_per_atom": 0, "magnetic_order": "none"}, "notes_on_the_results": {"notes": ["At the conduction-band bottom the band is so light that few k-points lie near it, so the shares within 0.3 eV of it may be off by 10 points.", "The rest of the states lies in shells that aren't named, such as most elements' outer s, or in no orbital, as between the atoms. At the conduction-band bottom it is so large that the named shells are a poor description. Most metals' empty p shells aren't projected on, so their neighbours' counts and shares take in part of that weight.", "The remaining notes are on the crystal's structure and ground state.", "Learned potentials relaxed some other structures of this formula and put them higher, and DFT didn't calculate them, so one may still be lower.", "In r²SCAN, a gap as narrow as this crystal's is often half the real one, or less."]}, "run_times": {"this_property": ["Our DFT code, r²SCAN single point with density of states (12 atoms, 200 k-points, 728-point k-mesh for the density of states): 23 s on 16 vCPUs (AMD EPYC)."]}}